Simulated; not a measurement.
{"formula": "Sc2NiAu", "space_group": "P4/mmm", "property": "optical response and colour of a metal", "method": {"name": "r²SCAN", "program": "dft", "known_error": "In our tests on 21 metals, its reflectance near 633 nm missed the measured one by 4 percentage points in the median, but by 19 to 28 in copper, TiN and AuAl₂, and in an earlier test by 38 in VN."}, "notes": ["The spectrum is that of independent particles, without local fields or spin–orbit coupling. The free electrons' damping isn't calculated, but taken as 0.1 eV. The transitions between bands are smeared by 0.1 eV, and their lifetimes, which would smooth peaks and dips, are left out.", "A reflectance is a flat surface's at normal incidence, and the colour is that of its mirror reflection in daylight. They and ε are means over polarisations. The film is free-standing and has that mean ε, and the sunlight is AM1.5G. The sphere is far smaller than the wavelength, and a value for a range is a mean over photon energy. The dip is the lowest clear local minimum from 390 to 750 nm, and its place is only rough.", "r²SCAN puts the filled d bands of Au too high, so any transitions from them begin too low, in a true metal by some tenths of an eV.", "The lowest plasmon is taken as the first energy at which ε₁ rises through zero with an ε₂ under 2, or under 5 if that zero is sharp. The strongest peak of energy loss can lie far higher. Over 8 eV ε₁ often grazes zero, so the plasmon can be many eV wide, and another zero could have counted. Its energy hasn't been tested against measurement."], "structure": {"cell": {"a": 3.246, "c": 6.637}, "sites": [["Sc", "2g", 0, 0, 0.2302], ["Ni", "1c", 0.5, 0.5, 0], ["Au", "1d", 0.5, 0.5, 0.5]], "relaxed_in": "r²SCAN", "starting_structure": "a calculated one from the Alexandria database"}, "values": {"unscreened_plasma_energy_of_free_electrons_eV": 6.36, "polarisation_of_plasmon_and_onset": "none, as they are those of the mean ε", "lowest_plasmon_eV": 12.48, "interband_onset_eV": null, "reflectance_percent": {"450 nm": 34, "550 nm": 33, "633 nm": 38, "650 nm": 40}, "permittivity_at_633_nm": {"ε1": -0.63, "ε2": 6.4}, "dip_in_reflectance": {"wavelength_nm": 560, "reflectance_percent": 32}, "interband_ε2": {"0.5 eV": 17, "0.75 eV": 11, "1 eV": 7.6, "1.25 eV": 4.7, "1.5 eV": 4.1, "2 eV": 6.0, "3 eV": 8.4, "5 eV": 10}, "plasmonic_quality_−ε1/ε2_at_633_nm": 0.1, "colour_CIELAB": {"L*": 65, "a*": 3, "b*": 0, "C*": 3}, "sunlight_absorbed_by_an_opaque_piece_percent": 40, "daylight_through_a_10_nm_film_percent": 50, "width_of_hyperbolic_range_eV": 0.0, "absorption_of_a_small_sphere_in_water_um2_per_um3": {"400 to 700 nm": 22, "700 to 1350 nm": 11}, "mean_interband_ε2_from_800_to_2500_nm": 7.9}, "ground_state": {"method": "r²SCAN", "program": "dft", "energy_above_hull_meV_per_atom": 16, "magnetic_order": "none"}, "notes_on_the_results": {"notes": ["The free electrons' plasma energy is 6.36 eV (6.4 across c and 6.3 along c). The mean ε₁ first rises through zero at 2.01 eV, but with an ε₂ of 6.5 that is too damped to count as a plasmon. The lowest zero that is sharp, or has little loss, is the plasmon at 12.48 eV.", "Up to 8 eV, the mean ε₂ of the transitions between bands has a local peak of 11 at 3.4 eV. It is already over 1 at 0.3 eV, the lowest energy that is looked at, so no onset is given. A clear window, in which it stays under 1 just above the plasmon, is looked for only where the plasmon lies under 5 eV.", "At 633 nm, depending on the polarisation, it reflects 35% across c and 43% along c, a contrast of 7 points by the unrounded values.", "Between 0.5 and 5 eV, a small sphere of it in water absorbs with its most prominent peak at 1.72 eV, where its cross-section for each volume is 32 μm² per μm³ and ε is −3.6 + 5.6i for the polarisation that absorbs most. By 5 eV that cross-section has risen further, to 47. The sphere's plasmon needs ε₁ near −3.5 and a small ε₂.", "From 4.04 eV to 4.33 eV, ε₁ is negative for one polarisation and positive for another, and that is the widest of several such stretches. But to count as hyperbolic it has to be larger in size than ε₂ in both, and no such range is 0.05 eV wide. Within that stretch it comes nearest at 4.16 eV, where ε is 1.4 + 9.4i across c and −0.22 + 9.4i along c."]}, "run_times": {"this_property": ["r²SCAN single point with independent-particle optics (4 atoms, 968 k-points, 484-point k-mesh for the optics, 69 bands, k·p interpolation between the k-points): 29 s on 4 vCPUs (AMD EPYC)."]}}